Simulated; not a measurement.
{"formula": "Ac5Bi2O10Cl", "space_group": "C2/m", "property": "spin–orbit splittings at the band edges", "method": {"name": "r²SCAN with spin–orbit coupling", "program": "dft", "known_error": "In our tests on 11 semiconductors with no atom heavier than tellurium, r²SCAN's split-off energies were typically 5% under the measured ones (in Carrier and Wei, arXiv:cond-mat/0403409), while its gaps are usually too narrow, and its spin splittings have had only one test against measurement (Sakano et al., arXiv:1205.3005)."}, "notes": ["The bands, and so the gap, were made self-consistent with spin–orbit coupling, with no atom moved.", "The crystal has an inversion, which with time reversal keeps every level twofold, so no band's spins are split.", "Coordinates of k are in the reciprocal axes of the conventional cell.", "The remaining notes are on the crystal's structure and ground state.", "With spin–orbit coupling a gap in r²SCAN is usually too narrow, so it needn't be nearer the real one than the gap without."], "values": {"r²SCAN_gap_without_the_coupling_eV": 3.21, "r²SCAN_gap_with_the_coupling_eV": 3.05, "valence_top_at": "zone-boundary point k = (0.5, 0.5, 0)", "conduction_bottom_at": "zone-boundary point k = (1, 0, −0.5)", "valence_spin_splitting_meV": 0, "valence_spin_splitting_coefficient_α_eV_Å": 0, "conduction_spin_splitting_meV": 0, "conduction_spin_splitting_coefficient_α_eV_Å": 0}, "structure": {"cell": {"a": 13.279, "b": 6.097, "c": 9.554, "beta": 114.47}, "sites": [["Bi", "4i", 0.2048, 0, 0.4076], ["Ac", "2a", 0, 0, 0], ["Ac", "4i", 0.2574, 0, 0.8727], ["Ac", "4i", 0.491, 0, 0.2885], ["O", "4i", 0.3638, 0, 0.4159], ["O", "8j", 0.1242, 0.2535, 0.9184], ["O", "8j", 0.133, 0.2445, 0.2432], ["Cl", "2c", 0, 0, 0.5]], "relaxed_in": "r²SCAN", "starting_structure": "a guess, made by putting other elements into another crystal's structure, and relaxing or resizing it with learned potentials"}, "ground_state": {"method": "r²SCAN", "program": "dft", "energy_above_hull_meV_per_atom": 0, "magnetic_order": "none"}, "notes_on_the_results": {"notes": ["Without the coupling, neither edge is a threefold level that lies clear of the other bands, so no split-off energy is given.", "The remaining notes are on the crystal's structure and ground state.", "Without spin–orbit coupling, a wide gap in r²SCAN of an oxide of Bi is typically within about 10% of the measured edge of absorption."]}, "run_times": {"this_property": ["r²SCAN+SOC single point with band energies (18 atoms, 30 k-points, with a search for the band edges over many further k-points): 24 min on 16 vCPUs (Intel Xeon)."]}}